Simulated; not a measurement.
{"formula": "Mn2Co4GaSn", "space_group": "R-3m", "property": "magnetic moments under pressure", "method": {"name": "r²SCAN, from cells of slightly less and more volume with the shape and atoms relaxed, at 0 K", "program": "dft", "known_error": "In our tests of r²SCAN on three strongly magnetic metals, the net moment's fall with pressure was within 12% of the measured one in two of them, but three times too small in YFe₂, and in 29 crystals whose d ln m/d ln V was 1 or more, another meta-GGA found no magnetic order in half, and typically differed by a factor of two in the rest."}, "notes": ["The values leave out spin–orbit coupling.", "The remaining notes are on the crystal's structure and ground state.", "r²SCAN puts the magnetic metals Cr, Fe and Co too low in energy beside many of their compounds, so one that has been made can seem unstable, most of all where that element is among its competing phases.", "r²SCAN can give a metal moments that are too large, or that the real one lacks, and can choose the wrong order."], "values": {"log_moment_slope_with_log_volume": 0.95, "hydrostatic_bulk_modulus_GPa": 173}, "structure": {"cell": {"a": 4.114, "c": 20.202}, "sites": [["Mn", "6c", 0, 0, 0.2524], ["Co", "6c", 0, 0, 0.1217], ["Co", "6c", 0, 0, 0.3724], ["Ga", "3a", 0, 0, 0], ["Sn", "3b", 0, 0, 0.5]], "relaxed_in": "r²SCAN", "starting_structure": "a guess, made by putting other elements into another crystal's structure, and relaxing or resizing it with learned potentials"}, "ground_state": {"method": "r²SCAN", "program": "dft", "energy_above_hull_meV_per_atom": 15, "magnetic_order": "ferromagnetic"}, "notes_on_the_results": {"notes": ["With 2% less and more volume (steps of 0.02 in ln V), and the shape and atoms relaxed, in the same magnetic order, the pressure changes by +3.68 and −3.25 GPa, which is a bulk modulus of 173 GPa. Each 1% of volume changes a by 0.33% and c by 0.34%.", "The integral of the spin density's size, which is 1.45 μB per atom, changes by −1.73% when squeezed and by +2.08% when stretched, so d ln m/d ln V is 0.95. The net moment changes by −0.153 and +0.201 μB per formula unit."]}, "run_times": {"this_property": ["r²SCAN relaxation in a fixed cell, 5 runs (8 atoms, 864 k-points, spin-polarised): from 14 s (3 steps) to 21 s (4 steps) on 16 vCPUs (AMD EPYC), summing to 86 s."]}}